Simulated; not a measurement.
{"formula": "LiFeInF6", "space_group": "P4_2nm", "property": "refractive index and optical absorption", "method": {"name": "r²SCAN+U by independent particles, moved to HSE06's gap, without excitons, local fields, phonons or spin–orbit coupling", "program": "dft", "known_error": "We have no test on magnets, and in our tests on 54 other crystals with direct gaps over 1.2 eV, it missed the refractive index measured below the gap by 3% on average."}, "notes": ["In a magnet one shift for all transitions is crude, and those within an ion's own shell, which colour many such crystals, are missing.", "Spin–orbit coupling, which is left out, may change the gap and this spectrum.", "The onsets share the error of HSE06's gap. In our tests on 44 magnetic insulators of 3d metals, HSE06 missed the measured gap, mostly an edge of absorption, by 0.7 eV on average, and was usually too wide.", "The remaining notes are on the crystal's structure and ground state.", "In our tests on five chlorides and bromides, the gap in r²SCAN with a U was up to 1.5 eV too narrow. We have tested no fluoride, whose gap may be several eV too narrow.", "r²SCAN+U can choose the wrong magnetic order, or give one to a crystal that really has none."], "caution": "Some of these results are doubtful; see the notes after them.", "structure": {"cell": {"a": 4.762, "c": 9.668}, "sites": [["Li", "2a", 0, 0, 0], ["Fe", "2a", 0, 0, 0.3302], ["In", "2a", 0, 0, 0.6626], ["F", "4c", 0.1934, 0.1934, 0.1602], ["F", "4c", 0.2006, 0.2006, 0.498], ["F", "4c", 0.1997, 0.1997, 0.8291]], "relaxed_in": "r²SCAN+U (U = 2.5 eV on Fe)", "starting_structure": "a calculated one from the Alexandria database"}, "values": {"refractive_index_at_long_wavelengths": 1.51, "electronic_permittivity": 2.27, "refractive_index_at_589_nm": 1.52, "refractive_index_at_589_nm_by_polarisation": {"across c": 1.51, "along c": 1.54}, "birefringence_at_long_wavelengths": 0.024, "birefringence_at_589_nm": 0.027, "abbe_number": 57, "onset_of_direct_absorption_at_1_per_μm_eV": 5.62, "onset_above_band_gap_eV": 2.81, "onset_of_direct_absorption_at_10_per_μm_eV": 7.34, "direct_absorption_at_589_nm_per_μm": 0, "efficiency_of_an_ideal_solar_cell_0.5_μm_thick_by_direct_absorption_percent": 0.6}, "ground_state": {"method": "r²SCAN+U", "program": "dft", "energy_above_hull_meV_per_atom": 10, "magnetic_order": "antiferromagnetic", "kind_of_order_is_decided_in_this_method": false}, "notes_on_the_results": {"notes": ["Every transition is moved up by 0.63 eV, which makes the least direct gap 2.81 eV, as in HSE06. That is also its band gap.", "The transition across r²SCAN+U's least direct gap is weak: its Kane energy 2|p|²/m is 0.02 eV, as a mean over polarisations (0.00 across c and 0.05 along c). No transition at that point up to 3.0 eV higher has a mean Kane energy of 1 eV.", "Direct absorption that is under 1 per μm, but can still matter in a thick piece, begins at the least direct gap of 2.81 eV.", "Some polarisation reaches 1 per μm at 4.16 eV, but from 4.68 to 5.25 eV none does, and only at 5.68 eV do they all. By axis, it is first reached at 5.68 eV across c and 4.16 eV along c. In between, the strongest absorption falls back to 0.08 per μm, at 4.86 eV.", "Up to 10 eV, the mean ε₂, smoothed by 0.1 eV, has a peak of 1.5 at 8.7 eV.", "Sunlight (AM1.5G) offers 3.0 mA/cm² above the band gap of 2.81 eV, of which a film 500 nm thick on a mirror, with no reflection at its front, absorbs 0.2. With only the radiative loss of a perfect absorber with that gap, a film's efficiency would be 0.6%.", "A weaker band lies below the main absorption, and the onset at 1 per μm may be either's.", "The remaining notes are on the crystal's structure and ground state.", "The magnetic order is undecided, since the lowest states are too close to rank with confidence.", "The gap depends on the order: in r²SCAN+U and on the same k-points, another state, with a net moment of 4.0 μB per formula unit, has a gap that is 0.12 eV narrower."]}, "run_times": {"this_property": ["HSE06 single point with band energies (36 atoms, 45 k-points, bands at 8 k-points, spin-polarised): 2.2 min on 32 vCPUs (Intel Xeon).", "r²SCAN+U single point with independent-particle optics (36 atoms, 96 k-points, 267 bands, k·p interpolation between the k-points, spin-polarised): 4.9 min on 16 vCPUs (Intel Xeon).", "r²SCAN+U single point with independent-particle optics (36 atoms, 96 k-points, 1 k-point for the optics, 70 empty bands, spin-polarised): 2.4 min on 16 vCPUs (Intel Xeon).", "Together these used 3.1 vCPU-hours."]}}